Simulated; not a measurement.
{"formula": "Sr2GaAlSe5", "space_group": "Cmc2_1", "property": "point defect", "of": {"defect": "Al vacancy"}, "method": {"name": "HSE06 supercell at one k-point, with the atoms held where r²SCAN+rVV10 left them after a search in PBEsol, and corrected for its size", "program": "VASP 6.6.1, with our DFT code for the band gap and the permittivities, and pydefect 0.10.1 for the correction"}, "notes": ["Charges from +3 to −3 were calculated, in a supercell of 54 atoms whose images lie 11.0 Å apart. There, at one mean-value k-point, away from Γ, VASP relaxed 47 defect structures with PBEsol, and then, with r²SCAN+rVV10, the best at each charge that the defect held. A relaxation stops, often at its first step in the second functional, once it is predicted to gain under 4 meV more in the first or 8 meV in the second, and that gain is counted. One that runs out of steps may have up to 50 meV left. The size correction (after Kumagai and Oba) uses a static permittivity of 12.5 to 16.3 by axis.", "The remaining notes are on the crystal's structure and ground state.", "The gap in r²SCAN+rVV10 is typically 20 to 30% too narrow, by our tests."], "caution": "Some of these results are doubtful; see the notes after them.", "values": {"host_band_gap_eV": 2.27, "stable_charges": [3, 1, -1, -2, -3], "further_charges_may_be_stable": true, "transition_levels": [{"charges": "+3/+1", "above_valence_band_eV": 0.07, "below_conduction_band_eV": 2.2}, {"charges": "+1/-1", "above_valence_band_eV": 1.03, "below_conduction_band_eV": 1.24}, {"charges": "-1/-2", "above_valence_band_eV": 1.17, "below_conduction_band_eV": 1.1}, {"charges": "-2/-3", "above_valence_band_eV": 1.27, "below_conduction_band_eV": 1.0}]}, "structure": {"cell": {"a": 3.889, "b": 18.713, "c": 12.404}, "sites": [["Sr", "4a", 0, 0.1156, 0], ["Sr", "4a", 0, 0.1231, 0.3794], ["Ga", "4a", 0, 0.4371, 0.2329], ["Al", "4a", 0, 0.2265, 0.6575], ["Se", "4a", 0, 0.0429, 0.6222], ["Se", "4a", 0, 0.2835, 0.0216], ["Se", "4a", 0, 0.3114, 0.2926], ["Se", "4a", 0, 0.3525, 0.687], ["Se", "4a", 0, 0.4956, 0.4007]], "relaxed_in": "r²SCAN+rVV10", "starting_structure": "a calculated one from the Alexandria database"}, "ground_state": {"method": "r²SCAN+rVV10", "program": "our DFT code", "energy_above_hull_meV_per_atom": 67, "magnetic_order": "none"}, "notes_on_the_results": {"notes": ["VASP then ran HSE06 on seven of the defect's structures and on the perfect cell, with the atoms held. Those are the states that were stable in r²SCAN or might become so, and the hybrid hasn't tested any other charge. The valence-band top is the perfect cell's highest level, moved by r²SCAN's step from its k-point to the true top, and the gap of 2.3 eV is HSE06's by our DFT code.", "As the Fermi level rises through the gap, the defect's charge goes from +3 to +1, then −1, then −2, then −3. (+3/+1) lies 0.07 eV above the valence-band top and 2.20 eV below the conduction-band bottom. It takes more than one electron at once, but there the charge +2 lies 0.05 eV higher, so near that a negative U isn't shown. (+1/−1) lies 1.03 eV above the valence-band top and 1.24 eV below the conduction-band bottom. It takes more than one electron at once (negative U), and there the charge 0 lies 0.18 eV higher. (−1/−2) lies 1.17 eV above the valence-band top and 1.10 eV below the conduction-band bottom. (−2/−3) lies 1.27 eV above the valence-band top and 1.00 eV below the conduction-band bottom.", "Counting from the valence-band top, the study from r²SCAN+rVV10's energies, in the same gap, has (+2/+1) at 0.06 eV; (+1/−2) at 0.99 eV; (−2/−3) at 1.32 eV.", "At a charge of −3, its 5 nearest Se (at first 2.39 to 2.66 Å away) move about 0.2 Å outwards. At a charge of −2, with one unpaired electron and 70% of the atoms' spin on one Se, its 5 nearest Se (at first 2.39 to 2.66 Å away) move about 0.2 Å outwards. At a charge of −1, its 5 nearest Se (at first 2.39 to 2.66 Å away) move by up to 0.2 Å outwards and 0.5 Å inwards, and two Se have formed a bond of 2.41 Å. At a charge of +1, one Se atom nearby moves 2.2 Å, into the empty site, and then has 3 Se at 2.43 to 2.84 Å. At a charge of +3, its 5 nearest Se (at first 2.39 to 2.66 Å away) move by up to 0.6 Å outwards and 0.5 Å inwards, and 6 atoms have between them formed 3 Se–Se bonds of 2.42 Å.", "At a charge of −1 or above, the vacancy's holes can bond the anions around it in many ways. So further starting structures brought those anions together, or moved one towards the empty site. The most promising new structures, if any, were also relaxed in r²SCAN+rVV10, and count where it finds them clearly lower. A still lower one isn't ruled out. That near the valence-band top, and at so high a charge, (+3/+1) may not lie in the gap at all, given the error of the correction for the cell's size.", "At a charge of +1 it has in effect become Se on Al's site beside a vacancy of Se. No barrier to that change was calculated, so a plain vacancy may persist, with other levels. Only the nearest neighbours are listed, so longer bonds may be left out.", "The charge −2 is stable by only 0.05 eV, which is within this method's error, so it may not be stable at all."], "on_the_method": {"known_error": "This sort of defect wasn't checked systematically, but donors' levels deeper than 0.1 eV were 0.3 eV from measured ones on average, and anion vacancies' 0.5 eV."}}, "run_times": {"this_property": ["Our DFT code, r²SCAN single point, 2 runs (18 atoms): 13 s (20 k-points) and 39 s (80 k-points) on 4 vCPUs (AMD EPYC).", "Our DFT code, r²SCAN single point with band energies (18 atoms, 20 k-points, bands at 48 k-points): 17 s on 16 vCPUs (AMD EPYC).", "Our DFT code, r²SCAN single point with band energies, 2 runs (18 atoms): 20 s (20 k-points, bands at 8 k-points) and 31 s (81 k-points, bands at 4 k-points) on 4 vCPUs (AMD EPYC).", "Our DFT code, HSE06 single point with band energies (18 atoms, 20 k-points, bands at 1 k-point): 3.3 min on 16 vCPUs (AMD EPYC).", "Our DFT code, r²SCAN DFPT Γ-point phonons, permittivity and Born charges with their ground state (18 atoms, 40 k-points, further k-points of its own for the field's response): 2.8 min on 16 vCPUs (AMD EPYC).", "pydefect, finite-size charge corrections, 61 runs: 2 to 4 s each on 4 vCPUs, summing to 2.6 min.", "Its runs, timed or not, include those on the perfect crystal, and the semilocal search for the defect's structures."]}}